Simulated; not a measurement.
{"formula": "CaLaY2", "space_group": "R3m", "property": "electric field gradients and quadrupole couplings", "method": {"name": "r²SCAN", "program": "dft", "known_error": "In our tests on 74 crystals, none a known magnet or with a U, 83 quadrupole couplings lay typically 10% from the measured ones, but small ones can be far off, and in four salts with nearly degenerate d orbitals Fe's Mössbauer splittings were mostly 1.6 to 3 times too large."}, "notes": ["The gradients are those of the magnetic state, whose order, uneven filling of the orbitals or slight distortion can give a site a gradient or an asymmetry that the structure's symmetry forbids.", "The remaining notes are on the crystal's structure and ground state.", "r²SCAN can give a metal moments that are too large, or that the real one lacks, and can choose the wrong order."], "caution": "Some of these results are doubtful; see the notes after them.", "values": {"sites": null}, "structure": {"cell": {"a": 3.722, "c": 36.829}, "sites": [["Ca", "3a", 0, 0, 0], ["La", "3a", 0, 0, 0.1661], ["Y", "3a", 0, 0, 0.5795], ["Y", "3a", 0, 0, 0.7528]], "relaxed_in": "r²SCAN", "starting_structure": "a calculated one from the Alexandria database"}, "ground_state": {"method": "r²SCAN", "program": "dft", "energy_above_hull_meV_per_atom": 57, "magnetic_order": "ferrimagnetic"}, "notes_on_the_results": {"notes": ["The gradients are for atoms at rest. Vzz is the tensor's principal value of largest size, in 10²¹ V/m², and η its asymmetry. C_Q is the size of eQVzz/h, for ¹³⁹La, which has spin 7/2 and Q = +206 mb (Stone, IAEA, INDC(NDS)-0833, 2021). A site's number counts its element's sites in the structure's order. None is given as a value, since a gradient at La didn't settle.", "The gradient at La didn't settle, since its Vzz of about +0.97 changes by 0.92 on a coarser mesh of k-points.", "Vzz at other sites: Ca −1.87, Y1 +1.39, Y2 +1.31.", "At another element's site that isn't called unsure, a coarser mesh of k-points may change the gradient by up to a quarter, or by 0.04 × 10²¹ V/m² where it is small."]}, "run_times": {"this_property": ["r²SCAN single point with electric field gradients, 3 runs (4 atoms, spin-polarised): from 5.8 min (3,125 k-points) to 18 min (8,192 k-points) on 16 vCPUs, summing to 31 min."]}}